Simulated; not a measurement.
{"formula": "MgZn3O4", "space_group": "Pmn2_1", "property": "point defect", "of": {"defect": "F on O's site", "site": ["O", "2a", 0, 0.8339, 0.1175]}, "method": {"name": "HSE06 supercell at one k-point, with the atoms held where r²SCAN left them after a search in PBEsol, and corrected for its size", "program": "VASP 6.6.1, with our DFT code for the band gap and the permittivities, and pydefect 0.10.1 for the correction", "known_error": "Twenty donors' levels were 0.13 eV from measured ones on average, but the eight deeper than 0.1 eV were 0.3 off and the worst 1.2."}, "notes": ["Only the nearest neighbours are listed, so longer bonds may be left out.", "The remaining notes are on the crystal's structure and ground state.", "The gap of an oxide of Zn, Cd, In or tetravalent Sn in r²SCAN is often half the real one."], "caution": "Some of these results are doubtful; see the notes after them.", "structure": {"cell": {"a": 6.486, "b": 5.617, "c": 5.187}, "sites": [["Mg", "2a", 0, 0.1659, 0], ["Zn", "2a", 0, 0.8307, 0.4997], ["Zn", "4b", 0.2499, 0.3342, 0.5], ["O", "2a", 0, 0.1657, 0.6195], ["O", "2a", 0, 0.8339, 0.1175], ["O", "4b", 0.2487, 0.3326, 0.1178]], "relaxed_in": "r²SCAN", "starting_structure": "a calculated one from the Alexandria database"}, "values": {"host_band_gap_eV": 3.2, "stable_charges": [1, 0], "transition_levels": [{"charges": "+1/0", "above_valence_band_eV": 3.15, "below_conduction_band_eV": 0.06, "kind": "shallow donor"}]}, "ground_state": {"method": "r²SCAN", "program": "our DFT code", "energy_above_hull_meV_per_atom": 24, "magnetic_order": "none"}, "notes_on_the_results": {"notes": ["Charges from +1 to −1 were calculated, in a supercell of 64 atoms whose images lie 10.0 Å apart. There, at one mean-value k-point, away from Γ, VASP relaxed eleven defect structures with PBEsol, and then, with r²SCAN, the best at each charge that the defect held. A relaxation stops, often at its first step in the second functional, once it is predicted to gain under 4 meV more in the first or 8 meV in the second, and that gain is counted. One that runs out of steps may have up to 50 meV left. The size correction (after Kumagai and Oba) uses a static permittivity of 7.6 to 8.5 by axis. Of three sites it is on the one that is lowest at a charge of +1, by 0.00 and 0.04 eV in PBEsol. Its other charges were started only there, and on another site its levels may differ.", "VASP then ran HSE06 on two of the defect's structures and on the perfect cell, with the atoms held. Those are the states that were stable in r²SCAN or might become so, and the hybrid hasn't tested any other charge. The valence-band top is the perfect cell's highest level, moved by r²SCAN's step from its k-point to the true top, and the gap of 3.2 eV is HSE06's by our DFT code.", "As the Fermi level rises through the gap, the defect's charge goes from +1 to 0. (+1/0) is shallow: no deeper state of its electron was found, and a hydrogen-like model with a calculated band mass of 0.27 free-electron masses binds it by roughly 0.058 eV. No negative state was found to be stable in the gap.", "Counting from the valence-band top, the study from r²SCAN's energies, in the same gap, has (+1/0) shallow, about 0.058 eV from the conduction-band bottom by a hydrogen-like model.", "At a charge of +1, it has 1 Mg at 1.98 Å and 3 Zn at 2.19 to 2.26 Å, where O had 1 Mg at 1.96 Å and 3 Zn at 1.98 Å.", "In HSE06 some of the charge is in a band at a charge of 0, so that state is left out.", "At a charge of −1 the extra electrons spread widely from each of the search's usual starting structures that settled in PBEsol, whose conduction band lies too low. So four distorted starting structures were relaxed again at a k-point where that band lies 1.08 eV higher. The lowest structure that kept those electrons localised was relaxed in r²SCAN at the usual k-point, and kept them there too.", "These further numbers aren't settled. A state at a charge of 0 isn't counted, since some of the charge is in a band. If it is counted, then by HSE06's own states, at +1 and 0, (+1/0) lies 0.35 eV inside the conduction band. The energy of so spread an electron depends on the cell. At its one k-point, the perfect crystal's lowest empty level lies 0.85 eV above the conduction-band bottom, and the electron gains up to 0.17 eV by exchange with itself.", "A shallow level's depth isn't the hybrid's own, since the model takes its mass and permittivity from the study in r²SCAN. HSE06 often makes so wide a gap too narrow, by a few tenths of an eV or, in the widest, by over 2 eV, so levels may lie further from one edge or both than is given, and one just inside the true gap may be missed."]}, "run_times": {"this_property": ["Our DFT code, r²SCAN single point (16 atoms, 48 k-points): 11 s on 4 vCPUs (AMD EPYC).", "Our DFT code, HSE06 single point with band energies (16 atoms, 54 k-points, bands at 1 k-point): 48 s on 16 vCPUs (AMD EPYC).", "Our DFT code, r²SCAN single point with band energies (16 atoms, 108 k-points, bands at 4 k-points): 14 s on 4 vCPUs (AMD EPYC).", "Our DFT code, r²SCAN DFPT Γ-point phonons, permittivity and Born charges with their ground state (16 atoms, 96 k-points, further k-points of its own for the field's response): 77 s on 16 vCPUs (AMD EPYC).", "pydefect, finite-size charge corrections, 12 runs: 2 to 3 s each on 4 vCPUs, summing to 27 s.", "Its runs, timed or not, include those on the perfect crystal, and the semilocal search for the defect's structures."]}}